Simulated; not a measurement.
{"formula": "Sr2TiMoO6", "space_group": "C2/m", "property": "magnetic ground state among collinear orders", "method": {"name": "r²SCAN+U (U = 1.4 eV on Ti and 2.7 eV on Mo)", "program": "dft", "known_error": "On oxides and halides with a U in our tests, it told rightly whether a magnet has a net moment or is an antiferromagnet in 158 of 184, missed measured ordered moments by 0.3 μB on average, and gave an order to 10 of 11 that really have none. Its competing phases and elements may have used any of our builds. Put on one zero, their energies agreed within 0.13 meV per atom in nine of ten, but about one magnetic run in fifty ended in another state."}, "notes": ["The moments are spins alone, and a site's is that within a sphere whose radius is about 0.4 of its atom's shortest bond. That holds only a third to three quarters of a 4d or 5d ion's spin.", "The gap in r²SCAN+U may be too narrow, but a U on Mo or W can also open a gap in a crystal that is really a metal.", "With a U, an order of the d orbitals can distort a crystal far more than it really does."], "caution": "Some of these results are doubtful; see the notes after them.", "values": {"magnetic_order": "antiferromagnetic", "kind_of_order_is_decided_in_this_method": true, "net_moment_μB_per_formula_unit": 0.0, "site_moments_μB": {"Mo": [1.02, -1.02]}, "list_of_orders": [{"order": "the ground state's order (spins opposed in none of the Mo–Mo pairs at 5.56 Å, all at 5.59 Å, none at 5.60 Å and all at 5.63 Å)", "energy_meV_per_magnetic_atom": -47}, {"order": "spins opposed in all of the Mo–Mo pairs at 5.56 Å, half at 5.59 Å, none at 5.60 Å and half at 5.63 Å", "energy_meV_per_magnetic_atom": -24}, {"order": "spins opposed in all of the Mo–Mo pairs at 5.56 Å, half at 5.59 Å, all at 5.60 Å and half at 5.63 Å", "energy_meV_per_magnetic_atom": -23}, {"order": "spins opposed in none of the Mo–Mo pairs at 5.56 Å, all at 5.59 Å, all at 5.60 Å and none at 5.63 Å", "energy_meV_per_magnetic_atom": -23}, {"order": "parallel spins", "energy_meV_per_magnetic_atom": 0}]}, "structure": {"cell": {"a": 9.714, "b": 5.561, "c": 5.593, "beta": 124.76}, "sites": [["Sr", "4i", 0.2507, 0, 0.7517], ["Ti", "2a", 0, 0, 0], ["Mo", "2d", 0, 0.5, 0.5], ["O", "4i", 0.2417, 0, 0.2867], ["O", "8j", 0.0241, 0.2483, 0.776]], "relaxed_in": "r²SCAN+U (U = 1.4 eV on Ti and 2.7 eV on Mo)", "starting_structure": "a calculated one from the Open Quantum Materials Database"}, "ground_state": {"method": "r²SCAN+U", "program": "dft", "energy_above_hull_meV_per_atom": 7}, "notes_on_the_results": {"notes": ["By their coarse meshes of k-points, the list's energies can be several meV off.", "The crystal's relaxation began in space group Fm-3m with 10 atoms in the primitive cell, and didn't keep that symmetry.", "Spins are parallel out to 5.56 Å, and opposed in 2/3 of the Mo–Mo pairs at 5.60 Å and in all at 5.62 Å. The spins form alternating (100) layers, 4.0 Å apart.", "This is the lowest state found from seven collinear starts. The list's distances and energies, per Mo, are from rougher runs with fewer k-points, on the structure relaxed from parallel spins. With the two compared states relaxed and with the full k-points, this state lies 50 meV per Mo below parallel spins. The list leaves out further states, from −20 up. In the list, the state at 0 is a metal.", "The electrons with a U may settle in several states, and this is the lowest that a search found in this cell. The orbitals with a U have less symmetry than the starting structure, and the atoms were free to follow. A run that starts from free atoms' orbitals, with high parallel spins, ends instead in a metal. That lies 4 meV per atom above the lowest state that a search of the orbitals finds, with both on a starting guess that a learned potential had relaxed and DFT hadn't."]}}